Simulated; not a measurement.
{"formula": "DyFeGe2O7", "space_group": "C2/m", "property": "refractive index and optical absorption", "method": {"name": "r²SCAN+U by independent particles, moved to HSE06's gap, without excitons, local fields, phonons or spin–orbit coupling", "program": "our DFT code", "known_error": "We have no test on magnets or with 4f electrons held in the core, and in our tests on 54 other crystals with direct gaps over 1.2 eV, it missed the refractive index measured below the gap by 3% on average."}, "notes": ["In a magnet one shift for all transitions is crude, and those within an ion's own shell, which colour many such crystals, are missing. The 4f electrons of Dy are held in the core, so every transition from or to them is missing, and the real crystal can absorb light below these onsets.", "The onsets share the error of HSE06's gap. In our tests on 44 magnetic insulators of 3d metals, HSE06 missed the measured gap, mostly an edge of absorption, by 0.7 eV on average, and was usually too wide.", "The remaining notes are on the crystal's structure and ground state.", "Dy is calculated as trivalent, with its 4f electrons held in the core, so their moment and levels are left out. Its PAW file is pslibrary's, regenerated with an added f projector that was set by agreement with VASP.", "In our tests on oxides, the gap in r²SCAN with a U missed measured ones by 0.5 eV on average, and was about as often too wide as too narrow.", "r²SCAN+U can choose the wrong magnetic order, or give one to a crystal that really has none."], "values": {"refractive_index_at_long_wavelengths": 1.88, "electronic_permittivity": 3.55, "refractive_index_at_589_nm": 1.92, "refractive_index_at_589_nm_by_polarisation": {"at 56° from c": 1.9, "along b": 1.92, "at 28° from a": 1.95}, "birefringence_at_long_wavelengths": 0.05, "birefringence_at_589_nm": 0.056, "abbe_number": 31, "onset_of_direct_absorption_at_1_per_μm_eV": 4.2, "onset_above_band_gap_eV": 0.04, "onset_of_direct_absorption_at_10_per_μm_eV": 4.41, "direct_absorption_at_589_nm_per_μm": 0, "efficiency_of_an_ideal_solar_cell_0.5_μm_thick_by_direct_absorption_percent": 0.0}, "structure": {"cell": {"a": 10.765, "b": 8.5, "c": 6.708, "beta": 117.71}, "sites": [["Dy", "4g", 0, 0.2116, 0], ["Fe", "4h", 0, 0.3028, 0.5], ["Ge", "4i", 0.2212, 0, 0.5154], ["Ge", "4i", 0.3002, 0, 0.0705], ["O", "4i", 0.1301, 0, 0.0309], ["O", "4i", 0.3166, 0, 0.8142], ["O", "4i", 0.3686, 0, 0.4656], ["O", "8j", 0.1124, 0.1651, 0.4024], ["O", "8j", 0.1128, 0.3213, 0.8298]], "relaxed_in": "r²SCAN+U (U = 2.5 eV on Fe)", "starting_structure": "a calculated one from the Materials Project"}, "ground_state": {"method": "r²SCAN+U", "program": "our DFT code", "energy_above_hull_meV_per_atom": 25, "magnetic_order_without_4f_moments": "antiferromagnetic"}, "notes_on_the_results": {"notes": ["Every transition is moved up by 1.12 eV, which makes the least direct gap 4.19 eV, as in HSE06. The band gap in HSE06 is 4.17 eV, and without phonons nothing is absorbed between the two.", "The transition across r²SCAN+U's least direct gap is weak: its Kane energy 2|p|²/m is 0.02 eV, as a mean over polarisations. That is summed over the 2 transitions within about 0.03 eV of the lowest. No transition at that point up to 3.0 eV higher has a mean Kane energy of 1 eV.", "The polarisations' onsets lie close together: their spread, from where one reaches 1 per μm to where all do, is 0.04 eV.", "Up to 11 eV, the mean ε₂, smoothed by 0.1 eV, has a peak of 3.1 at 9.8 eV.", "The remaining notes are on the crystal's structure and ground state.", "The crystal's relaxation began in space group P2_1/m with 44 atoms in the primitive cell, and ended within 0.03 Å of the higher symmetry of space group C2/m."]}, "run_times": {"this_property": ["Our DFT code, HSE06 single point with band energies (44 atoms, 15 k-points, bands at 6 k-points, spin-polarised): 11 min on 32 vCPUs (AMD EPYC).", "Our DFT code, r²SCAN+U single point with independent-particle optics (44 atoms, 75 k-points, 355 bands, k·p interpolation between the k-points, spin-polarised): 3.2 min on 16 vCPUs (AMD EPYC).", "Our DFT code, r²SCAN+U single point with independent-particle optics (44 atoms, 75 k-points, 1 k-point for the optics, 106 empty bands, spin-polarised): 64 s on 16 vCPUs (AMD EPYC).", "Together these used 6.9 vCPU-hours."]}}